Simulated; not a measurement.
{"formula": "Ba2MnTaS6", "space_group": "Fm-3m", "property": "magnetic ground state among collinear orders", "method": {"name": "r²SCAN", "program": "dft", "known_error": "On metals of V to Ni other than oxides and halides in our tests, it told rightly whether a magnet has a net moment or is an antiferromagnet in 82 of 96, made strong magnets' net moments 14% too large on average, and gave moments to 13 of 22 that have no magnetic order. Its competing phases and elements may have used any of our builds. Put on one zero, their energies agreed within 0.13 meV per atom in nine of ten, but about one magnetic run in fifty ended in another state."}, "notes": ["The moments are spins alone, and a site's is that within a sphere whose radius is about 0.4 of its atom's shortest bond.", "The values with spin–orbit coupling rest on a further run, with no atom moved and the spins started along c. All the others leave it out.", "Plain r²SCAN's moments in the antiferromagnetic metals that we tested were about right where the measured ones are large, but 1 to 2 μB too high where those are about 2 μB or less. Plain r²SCAN also gives moments, small or large, to many metals that have no magnetic order.", "Without a U, r²SCAN can turn an insulating sulfide or selenide with moments into a metal, as r²SCAN did GaV₄S₈ in our tests, though most such metals had no gap in HSE06 either."], "caution": "Some of these results are doubtful; see the notes after them.", "values": {"magnetic_order": "antiferromagnetic", "kind_of_order_is_decided_in_this_method": true, "net_moment_μB_per_formula_unit": 0.0, "site_moments_μB": {"Mn": [3.82, -3.82]}, "with_spin_orbit": {"sizes_of_spin_moments_μB": {"Mn": 3.83}}, "without_it_on_the_same_k_points": {"sizes_of_spin_moments_μB": {"Mn": 3.83}}, "list_of_orders": [{"order": "the ground state's order (spins opposed in 2/3 of the Mn–Mn pairs at 6.87 Å)", "energy_meV_per_magnetic_atom": -18.4}, {"order": "parallel spins", "energy_meV_per_magnetic_atom": 0}, {"order": "spins opposed in half of the Mn–Mn pairs at 6.87 Å", "energy_meV_per_magnetic_atom": 227}]}, "structure": {"cell": {"a": 9.712}, "sites": [["Ba", "8c", 0.25, 0.25, 0.25], ["Mn", "4a", 0, 0, 0], ["Ta", "4b", 0.5, 0.5, 0.5], ["S", "24e", 0.2505, 0, 0]], "relaxed_in": "r²SCAN", "starting_structure": "a calculated one from the Open Quantum Materials Database"}, "ground_state": {"method": "r²SCAN", "program": "dft", "energy_above_hull_meV_per_atom": 77}, "notes_on_the_results": {"notes": ["By their coarse meshes of k-points, the list's energies can be several meV off.", "Spins are opposed in 2/3 of the Mn–Mn pairs at 6.87 Å and in none at 9.71 Å. The spins form alternating (100) layers, 4.9 Å apart. With its spins parallel, the net moment is 4.24 μB per formula unit, which counts the spin outside the spheres too.", "This is the lowest state found from seven collinear starts. The list's distances and energies, per Mn, are from rougher runs with fewer k-points, on the structure relaxed from parallel spins. With the full k-points, and relaxed only where that promised a gain, this state lies 17.4 meV per Mn below parallel spins. Relaxing this order promised next to no gain, so its structure is the one to which the parallel start relaxed."]}}